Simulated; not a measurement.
{"formula": "Ce6PaO12", "space_group": "R-3", "property": "plasma frequency and Fermi velocity", "method": {"name": "r²SCAN+U (U = 1 eV on Ce)", "program": "The DFT code and BoltzTraP2 26.3.1", "known_error": "In our tests on 28 metals, its plasma frequencies missed the measured ones by 13% in the median and were mostly too high, most of all in the magnets Fe and FeSn, at 1.7 and 2.6 times the measured."}, "notes": ["BoltzTraP2 interpolated the bands from 376 irreducible k-points. The sums over the Fermi surface are at 300 K, without spin–orbit coupling. The plasma frequency is Drude's, unscreened. All electrons are taken to have one mean free path λ, which isn't calculated. Correlations that make electrons heavier are left out.", "In reality an actinide's 5f bands are much changed by spin–orbit coupling and by correlation, which are left out, so these figures are only a rough guide wherever those bands reach the Fermi level.", "These figures depend on the U, and this method can leave a real Mott insulator metallic.", "These are the figures of the magnetic order that is given, and can change much with that order.", "Where Ce's 4f states lie at the Fermi level, their correlation can make the real velocity and plasma frequency far lower.", "The remaining notes are on the crystal's structure and ground state.", "Few compounds of Pa have been made, so a missing competing phase is likelier than usual.", "r²SCAN+U can choose the wrong magnetic order, or give one to a crystal that really has none."], "caution": "Some of these results are doubtful; see the notes after them.", "values": {"plasma_frequency_eV": 0.2, "rms_fermi_velocity_1e5_m_per_s": 0.13, "resistivity_times_mean_free_path_1e-16_ohm_m2": 182, "lowest_plasma_frequency_eV": 0.18, "highest_plasma_frequency_eV": 0.23, "resistivity_times_mean_free_path_along_best_axis_1e-16_ohm_m2": 148, "resistivity_times_mean_free_path_along_worst_axis_1e-16_ohm_m2": 207, "spin_polarisation_of_current_percent": 100}, "structure": {"cell": {"a": 10.377, "c": 9.755}, "sites": [["Ce", "18f", 0.0438, 0.2532, 0.6497], ["Pa", "3a", 0, 0, 0], ["O", "18f", 0.034, 0.2219, 0.3991], ["O", "18f", 0.0378, 0.2004, 0.8916]], "relaxed_in": "r²SCAN+U (U = 1 eV on Ce)", "starting_structure": "a calculated one from the Alexandria database"}, "ground_state": {"method": "r²SCAN+U", "program": "dft", "energy_above_hull_meV_per_atom": 0, "magnetic_order": "ferromagnetic", "kind_of_order_is_decided_in_this_method": false}, "notes_on_the_results": {"notes": ["The plasma frequency is 0.18 eV in the ab plane and 0.23 along c, with a root mean square of 0.20.", "The resistivity times λ is 207 × 10⁻¹⁶ Ω m² in the ab plane and 148 along c, with a harmonic mean of 182.", "The mean plasma frequency is 0.20 eV for the majority spin and 0.00 eV for the minority spin, which add in squares. In these sums the two spins have 1.39 and 0.00 states per eV and atom. With one relaxation time, the current's spin polarisation is 100%, in favour of the majority spin.", "A plasma frequency under 0.2 eV may be mostly the k-mesh's noise.", "The remaining notes are on the crystal's structure and ground state.", "One compound that might be among its lowest competing phases, Ce₁₆O₂₇ (from the Materials Project, space group P1, with 86 atoms in its primitive cell), went uncalculated, so the energy above the hull may be too low.", "The magnetic order is undecided, since the lowest states are too close to rank with confidence.", "The ground state's Fermi level lies less than 0.1 eV below a gap of about 1.1 eV, with 1 hole between them for every 19 atoms.", "The crystal comes out as a metal with its U, which suits insulators: a U favours moments, and an order of charges or orbitals that would open a gap can be missed."]}, "run_times": {"this_property": ["r²SCAN+U single point with band energies, 5 runs (19 atoms, 320 k-points, spin-polarised): from 75 s (bands at 138 k-points) to 6.3 min (bands at 376 k-points) on 16 vCPUs (AMD EPYC), summing to 13 min.", "BoltzTraP2, band interpolation and Boltzmann transport, 3 runs (19 atoms, 6 bands): from 2 s (138 irreducible k-points) to 3 s (376 irreducible k-points) on 4 vCPUs (AMD EPYC), summing to 8 s.", "Together these used 3.4 vCPU-hours."]}}